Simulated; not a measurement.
{"formula": "Sc6As3SeS2", "space_group": "C2/m", "property": "relaxed structure and formation energy", "method": {"name": "r²SCAN", "program": "dft", "known_error": "On compounds other than oxides and halides in our tests, it missed measured formation enthalpies by 0.06 eV per atom and volumes by 1.6% on average. Its competing phases and elements may have used any of our builds. Put on one zero, their energies agreed within 0.13 meV per atom in nine of ten, but about one magnetic run in fifty ended in another state."}, "notes": ["A learned potential took the relaxation's first steps, and DFT finished it. No distortion of lower symmetry was looked for, except any that an order of spins or orbitals brings, so the crystal may be unstable against one.", "The hull is built from a list of measured and predicted phases of these elements, in the same method. Most of those were relaxed by a learned potential and then loosely by DFT, which in a few left the potential's cell as it was.", "In our tests the cohesive energies of 22 transition metals missed by 0.4 eV per atom on average, and a compound carries its elements' errors in proportion.", "The states at the Fermi level are averaged over about 0.1 eV.", "A label such as Sc1 counts that element's sites, in the structure's order.", "The formation energy is relative to hcp Sc (ferromagnetic in r²SCAN, unlike the real metal; the moments lower that metal by about 40 meV per Sc atom), black As (not its usual form), trigonal Se and orthorhombic S₈.", "Our list of phases has no other structure of this formula, so none was compared."], "structure": {"cell": {"a": 16.61, "b": 3.811, "c": 7.629, "beta": 103.21}, "sites": [["Sc", "4i", 0.1675, 0, 0.0827], ["Sc", "4i", 0.1709, 0, 0.5864], ["Sc", "4i", 0.4988, 0, 0.2401], ["As", "2a", 0, 0, 0], ["As", "4i", 0.3349, 0, 0.6673], ["Se", "2c", 0, 0, 0.5], ["S", "4i", 0.3326, 0, 0.1662]], "relaxed_in": "r²SCAN", "before_relaxation": {"source": "a calculated one from the Alexandria database", "space_group": "C2/m", "cell": {"a": 16.668, "b": 3.819, "c": 7.638, "beta": 103.32}, "sites": [["Sc", "4i", 0.1682, 0, 0.0819], ["Sc", "4i", 0.1711, 0, 0.5872], ["Sc", "4i", 0.4981, 0, 0.2406], ["As", "2a", 0, 0, 0], ["As", "4i", 0.3352, 0, 0.6677], ["Se", "2c", 0, 0, 0.5], ["S", "4i", 0.3326, 0, 0.1665]]}}, "values": {"formation_energy_eV_per_atom": -1.831, "energy_above_hull_meV_per_atom": 12, "cohesive_energy_eV_per_atom": 5.26, "band_gap_eV": 0.0, "states_at_fermi_level_per_eV_per_atom": 0.38, "unenhanced_sommerfeld_coefficient_mJ_per_K2_per_mol_of_atoms": 0.9, "density_g_per_cm3": 4.5, "volume_Å3_per_atom": 19.59, "magnetic_order": "none", "dimensions_of_bonding": 3, "is_polar": false, "nearest_neighbours_Å": {"Sc–As": 2.65, "Sc–S": 2.67, "Sc–Se": 2.75}, "neighbours": {"Sc1": "3 S (1 at 2.67 and 2 at 2.69 Å) and 3 As (2 at 2.70 and 1 at 2.71 Å) [ScS₃As₃ octahedron]", "Sc2": "3 As (1 at 2.65 and 2 at 2.70 Å), 2 S at 2.69 Å and 1 Se at 2.76 Å [ScAs₃S₂Se octahedron]", "Sc3": "3 As (2 at 2.65 and 1 at 2.69 Å), 1 S at 2.69 Å, 2 Se at 2.75 Å and 11 Sc at 3.67 to 3.92 Å [ScAs₃SSe₂ octahedron]", "As1 and As2": "6 Sc at 2.65 to 2.71 Å", "Se": "6 Sc (4 at 2.75 and 2 at 2.76 Å)", "S": "6 Sc (1 at 2.67 and 5 at 2.69 Å)"}, "lowest_mixture_of_other_formulas": [{"formula": "Sc3As2S", "space_group": "Immm", "share_of_atoms": 0.625, "formation_energy_eV_per_atom": -1.797, "structure_is_from": "OQMD"}, {"formula": "Sc2SeS", "space_group": "P6_3/mmc", "share_of_atoms": 0.25, "formation_energy_eV_per_atom": -2.017, "structure_is_by_analogy": true}, {"formula": "Sc3As2Se", "space_group": "Immm", "share_of_atoms": 0.125, "formation_energy_eV_per_atom": -1.724, "structure_is_from": "OQMD"}], "energy_above_that_mixture_meV_per_atom": 12}, "notes_on_the_results": {"notes": ["Through its 3 As and 3 S, Sc1 shares edges with 12 Sc, and corners with 6 Sc (Sc–S/As–Sc 177 to 180°). Through its 3 As, 1 Se and 2 S, Sc2 shares edges with 12 Sc, and corners with 6 Sc (Sc–As/S/Se–Sc 177 to 180°). Through its 3 As, 2 Se and 1 S, Sc3 shares edges with 12 Sc, and corners with 6 Sc (Sc–As/S/Se–Sc 178 to 180°).", "No lower state came from starting with parallel spins."]}, "run_times": {"relaxation_and_ground_state": ["The learned potential PET-MAD, first guess at the structure, which DFT may not use (12 atoms): 12 s on 4 vCPUs (AMD EPYC).", "r²SCAN single point, 2 runs (12 atoms): 14 s (162 k-points, light settings) and 19 s (36 k-points, spin-polarised) on 4 vCPUs (AMD EPYC).", "r²SCAN single point, 3 runs (12 atoms): from 6 s to 10 s (both of those: 162 k-points, spin-polarised, light settings) on 16 vCPUs (AMD EPYC), summing to 25 s.", "r²SCAN relaxation (12 atoms, 200 k-points, 5 steps): 17 s on 16 vCPUs (AMD EPYC).", "r²SCAN single point with band energies (12 atoms, 200 k-points, bands at 282 k-points): 19 s on 16 vCPUs (AMD EPYC).", "Together these used 19 vCPU-minutes."]}}